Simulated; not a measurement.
{"formula": "Cs2SiH4F2", "space_group": "C2/m", "property": "relaxed structure and formation energy", "method": {"name": "r²SCAN", "program": "dft", "known_error": "On compounds other than oxides and halides in our tests, it missed measured formation enthalpies by 0.06 eV per atom and volumes by 1.6% on average. Its competing phases and elements may have used any of our builds. Put on one zero, their energies agreed within 0.13 meV per atom in nine of ten, but about one magnetic run in fifty ended in another state."}, "notes": ["A learned potential took the relaxation's first steps, and DFT finished it. No distortion of lower symmetry was looked for, except any that an order of spins or orbitals brings, so the crystal may be unstable against one.", "The hull is built from a list of measured and predicted phases of these elements, in the same method. Most of those were relaxed by a learned potential and then loosely by DFT, which in a few left the potential's cell as it was.", "The formation energy leaves out zero-point energy, which matters with so much hydrogen.", "The formation energy is relative to bcc Cs, diamond Si, H₂ molecules and F₂ molecules.", "Our list of phases has no other structure of this formula, so none was compared.", "The gap in r²SCAN is typically 20 to 30% too narrow, by our tests."], "values": {"formation_energy_eV_per_atom": -1.296, "energy_above_hull_meV_per_atom": 37, "cohesive_energy_eV_per_atom": 3.2, "band_gap_eV": 3.89, "gap_is_direct": false, "least_direct_gap_eV": 3.93, "density_g_per_cm3": 3.71, "volume_Å3_per_atom": 16.72, "magnetic_order": "none", "dimensions_of_bonding": 3, "is_polar": false, "nearest_neighbours_Å": {"Si–H": 1.58, "Si–F": 1.78, "Cs–H": 3.01}, "neighbours": {"Cs": "8 H (6 at 3.01 to 3.12 and 2 at 3.51 Å) and 4 F (2 at 3.03 and 2 at 3.07 Å) [distorted CsH₈F₄ anticuboctahedron]", "Si": "4 H at 1.58 Å and 2 F at 1.78 Å (F–Si–F 180°) [SiH₄F₂ octahedron]", "H": "1 Si at 1.58 Å and 4 Cs (3 at 3.01 to 3.12 and 1 at 3.51 Å)", "F": "1 Si at 1.78 Å and 4 Cs (2 at 3.03 and 2 at 3.07 Å)"}, "shortest_distances_of_other_pairs_Å": {"Cs–Si": 3.67}, "lowest_mixture_of_other_formulas": [{"formula": "Cs2SiH6", "space_group": "Fm-3m", "share_of_atoms": 0.667, "formation_energy_eV_per_atom": -0.285, "structure_is_by_analogy": true}, {"formula": "Cs2SiF6", "space_group": "Fm-3m", "share_of_atoms": 0.333, "formation_energy_eV_per_atom": -3.43, "structure_is_from": "the Materials Project"}], "energy_above_that_mixture_meV_per_atom": 37}, "structure": {"cell": {"a": 10.121, "b": 6.006, "c": 4.958, "beta": 92.89}, "sites": [["Cs", "4i", 0.3292, 0, 0.7232], ["Si", "2a", 0, 0, 0], ["H", "8j", 0.0595, 0.1863, 0.8172], ["F", "4i", 0.1498, 0, 0.2047]], "relaxed_in": "r²SCAN", "before_relaxation": {"source": "a calculated one from the Alexandria database", "space_group": "C2/m", "cell": {"a": 10.167, "b": 6.103, "c": 5.215, "beta": 95.57}, "sites": [["Cs", "4i", 0.3245, 0, 0.7372], ["Si", "2a", 0, 0, 0], ["H", "8j", 0.0572, 0.1843, 0.8271], ["F", "4i", 0.1549, 0, 0.2055]]}}, "notes_on_the_results": {"notes": ["No moments survive from a start with parallel spins.", "The band gap is indirect, from the zone-boundary point k = (1, 0, 0) to a point near k = (0.49, 0, 0.06). The least direct gap lies at a point near k = (0.6, 0, 0.06). Here k is in the reciprocal axes of the conventional cell."]}, "run_times": {"relaxation_and_ground_state": ["The learned potential PET-MAD, first guess at the structure, which DFT may not use (9 atoms): 12 s on 4 vCPUs (Intel Xeon).", "r²SCAN single point, 2 runs (9 atoms): 8 s (72 k-points, spin-polarised) and 19 s (240 k-points) on 4 vCPUs (Intel Xeon).", "r²SCAN relaxation (9 atoms, 72 k-points, 7 steps): 14 s on 4 vCPUs (Intel Xeon).", "r²SCAN single point with band energies, 3 runs (9 atoms, 72 k-points): from 8 s (bands at 16 k-points) to 16 s (bands at 122 k-points) on 4 vCPUs (Intel Xeon), summing to 33 s.", "Together these used 5.7 vCPU-minutes."]}}